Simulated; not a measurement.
{"formula": "NiPd9Pt2", "space_group": "P4/mmm", "property": "magnetocrystalline anisotropy and orbital moments", "method": {"name": "r²SCAN with spin–orbit coupling, in the projected form, by second variation, summed by tetrahedra, without the spins' canting", "program": "dft", "known_error": "On 20 ferromagnetic metals in our tests, given their measured structures and orders, it had the measured easy direction for 16 and the anisotropy constant within a factor of two for 10, but another order can reverse its sign. r²SCAN has no unique form for spins that can tilt. On 60 random magnets with small cells, in the DFT code but with smearing, older PAW data and coarser k-meshes, the spin–orbit part in its multicollinear form, which we trust less, differed from the projected form's by a median of 21%, and had the other sign for 6."}, "notes": ["The anisotropy field is 2K/M, the magnetic hardness is √(K/μ₀M²), and the bound on the energy product is for a coercivity as large as that field.", "With so heavy an element, second variation can be a third off a self-consistent result.", "The anisotropy is for 0 K, and includes the dipolar energy. We haven't tested the orbital moments against measurements.", "An element's sites are numbered as they come in the structure.", "The remaining notes are on the crystal's structure and ground state.", "r²SCAN can give a metal moments that are too large, or that the real one lacks, and can choose the wrong order."], "values": {"anisotropy_constant_MJ_per_m3": 0.8, "anisotropy_energy_meV_per_magnetic_atom": 0.88, "easy_axis": "c", "direction_is_clear_of_the_k_point_error": true, "anisotropy_field_T": 5.9, "magnetic_hardness_parameter": 2.92, "bound_on_the_energy_product_kJ_per_m3": 23, "spin_magnetisation_T": 0.34, "orbital_moments_μB": {"spins along c": {"Ni": 0.1, "Pd1": 0.042, "Pd2": 0.029, "Pd3": 0.003, "Pd4": 0.038, "Pt": 0.15}, "spins along a": {"Ni": 0.103, "Pd1": 0.051, "Pd2": 0.007, "Pd3": 0.026, "Pd4": 0.029, "Pt": 0.182}}}, "structure": {"cell": {"a": 3.882, "c": 11.701}, "sites": [["Ni", "1a", 0, 0, 0], ["Pd", "1c", 0.5, 0.5, 0], ["Pd", "2e", 0, 0.5, 0.5], ["Pd", "2h", 0.5, 0.5, 0.329], ["Pd", "4i", 0, 0.5, 0.1596], ["Pt", "2g", 0, 0, 0.3312]], "relaxed_in": "r²SCAN", "starting_structure": "a calculated one from the Alexandria database"}, "ground_state": {"method": "r²SCAN", "program": "dft", "energy_above_hull_meV_per_atom": 34, "magnetic_order": "ferromagnetic"}, "notes_on_the_results": {"notes": ["Spin–orbit coupling is added to the collinear state by second variation. In r²SCAN the spin moments within atomic spheres are Ni 1.17, Pd1 0.43, Pd2 0.41, Pd3 0.31, Pd4 0.40, Pt 0.42 μB. The magnetic atoms are taken to be those of Ni.", "The easy axis is c. Spins at right angles to it, along a, cost 0.88 meV per magnetic atom more, so K = 0.80 MJ/m³, to within about 0.21 from the k-points and how they are summed.", "In meV per magnetic atom, the energy along a less that along c is made of +0.75 from spin–orbit coupling in second variation with smearing, +0.14 from removing the smearing and +0.00 from the dipolar fields between the atoms (without a sample's shape). Half the change in each element's spin–orbit energy is Ni +0.01, Pd −0.88, Pt +2.18. That splits what two elements cause together equally between them, and would add up to the first part if second order were exact. Here the shares add up to +1.30, which is far from it, so they are at best a rough guide to which element causes the anisotropy.", "Orbital moments are means over a site's atoms, projected on orthogonalised (Löwdin) atomic orbitals, in second variation, and positive where parallel to the atom's spin.", "The dipolar part is summed over the spin density of the run without spin–orbit coupling. It leaves out each atom's field on itself, taking an atom to be all the points that lie nearest to it.", "In its projected form, r²SCAN sees the spin density only along the direction that is being tested, so a tilt of the spins away from that direction has no exchange field. Symmetry lets the spins cant when they lie along some of these directions. The projected form leaves out the energy of that canting, which can exceed the whole anisotropy, and reverse its sign.", "By the DFT code's own check, second variation's spin–orbit part may be off even in sign, through terms of higher order in the coupling or too coarse a k-mesh.", "By the DFT code's own check, the state without spin–orbit coupling may be unstable. No lower one was sought, and it could have another anisotropy.", "The finest k-mesh has 5,400 points. The directions' energies are summed on it by tetrahedra, which have no smearing but converge more slowly with the k-mesh. The density, the spin and orbital moments and the elements' shares have a Gaussian smearing of 0.1 eV. The PAW data and the cutoff, of 627 eV, are the defaults of the DFT code."]}, "run_times": {"this_property": ["r²SCAN single point (12 atoms, 200 k-points, spin-polarised): 35 s on 4 vCPUs (Intel Xeon).", "NumPy and SciPy, dipolar sum over the spin density: 6 s on 4 vCPUs (Intel Xeon).", "r²SCAN single point with force-theorem magnetic anisotropy, continued from the converged state, 2 runs (12 atoms, 200 k-points, spin-polarised): 4.0 min (1,600-point k-mesh for the non-self-consistent bands) and 8.4 min (5,400-point k-mesh for the non-self-consistent bands) on 4 vCPUs (Intel Xeon).", "Together these used 52 vCPU-minutes."]}}